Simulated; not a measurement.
{"title": "Selective deposition: HfCl₄ [hafnium tetrachloride] on a layer of the inhibitor Si(nPr)(OMe)₃ [trimethoxy(propyl)silane] on amorphous Ta₂O₅ with 4.7 OH per nm²", "layer": {"each_molecule_binds_by": "Si(nPr)(OMe)₃ + H* → SiC₅H₁₃O₂* + CH₄O", "molecules_in_the_full_cell": 2, "molecules_per_nm2": 1.6, "note": "The layer is taken as given here, whether or not it would form and last at a process's temperature."}, "notation": "A star marks what is bound to the surface, and an inhibitor's group is written as its formula in square brackets.", "series": [{"series": "Selective deposition: HfCl₄ [hafnium tetrachloride] on a layer of Si(nPr)(OMe)₃ [trimethoxy(propyl)silane] on each surface", "what_changes": "the surface"}, {"series": "Selective deposition: each precursor on a layer of Si(nPr)(OMe)₃ [trimethoxy(propyl)silane] on amorphous Ta₂O₅ with 4.7 OH per nm²", "what_changes": "the precursor"}, {"series": "Selective deposition: HfCl₄ [hafnium tetrachloride] on a layer of each inhibitor on amorphous Ta₂O₅ with 4.7 OH per nm²", "what_changes": "the inhibitor"}], "method": {"slab": "The slab was cut from a glass that the learned potential PET-MAD-S 1.6 quenched from the melt, and that r²SCAN+rVV10 relaxed to zero stress. Its lower part is held, and carries three split water molecules. That potential placed the water, and annealed the slab, and r²SCAN+rVV10 then chose among several forms. Learned potentials proposed the layer's packing. For this record DFT relaxed all but the 49 held atoms of the slab's 142 (Ta₂₄Si₂C₁₀H₃₆O₇₀), in a periodic cell of 11.13 by 11.42 Å at 92° (1.27 nm²) that is 30 Å high. Those atoms and that height are the full layer's.", "dft": "Plane-wave PAW DFT, with a cutoff of 540 eV (around which the plane waves fade out), the Γ point alone, Gaussian smearing of 0.01 eV and a dipole correction. Each gas is one molecule in a box, at the same cutoff. Structures were converged on r²SCAN+rVV10's own forces, to 0.05 eV/Å, or at worst 0.1, unless a doubt says otherwise, by our optimiser, in which a learned potential only chooses the next point. Each energy is then a single point with a search for lower electronic states, magnetic ones included. The values in HSE06-D3(BJ), optB88-vdW, rev-vdW-DF2 and ωB97M-V are such single points on r²SCAN+rVV10's structures, and not those methods' own minima or saddles.", "search": "The structures were proposed by the potential PET-MAD (PET-MAD-S 1.6, learned from r²SCAN without spin), with D3(BJ) added. For binding, the whole precursor was dropped on the layer from up to 32 starts, and the lowest were briefly annealed with the layer. A reaction's own start counts as bound too, unless the potential's way in to it has a hump that would hinder it. A lower start behind such a hump is noted, or listed as a reaction if it binds by over 1.8 eV. Each search's energies count from the lowest, in DFT, of a few forms of the layer alone, among them any lower one that it had itself made. These reactions were searched, unless a note says otherwise: the sort that is fastest on the clean face and up to two others, at the roomiest places that the layer leaves, and the likeliest of a few sorts of attack on the inhibitor. For each, the precursor was lowered into the layer from up to 32 starts, held with its bonds half made, and annealed. The lowest structures were climbed to saddles, or scanned along those bonds. Where the top was low, the precursor was also drawn back out by stages, to look for a higher point on its way in. DFT then converged the best path's top and its products, but didn't follow the path between them. A saddle has a negative curvature in DFT along the reacting bonds, and may have soft unstable motions besides. Where none was reached, the top is a structure that springs held, without the springs' energy, which can lie above or below the true saddle. Where the way in has a top too, the values are for the one whose free energy at 500 K is estimated to be higher, and each rate takes whichever is higher by its own method and temperature. A second learned potential also annealed some of the best structures, and its structure is used where DFT found that clearly lower. A lower pose or path, or another reaction altogether, may exist.", "states": "All of these are r²SCAN+rVV10's, unless a key names another method. An atom's number is its place in the cell, and a bonded neighbour is any atom within about 1.3 times the sum of the covalent radii, which at a saddle can be a mere contact. Energies count from the surface before the step, with any arriving gas far away. A slab's gap and edges are those of the whole thin slab at its k-points, surface states and underside included, so they aren't the material's own. The dipole is the whole cell's, and is positive where its positive end is on top. The room above a site is the mean distance to the inhibitors' nearest heavy atom from points 1.5, 3 and 4.5 Å above it, each counted up to 6 Å. Positions are those of the precursor and the atoms that hold it, with the vacuum along +z.", "rates": "Rates are by transition-state theory, from each named method's energies on r²SCAN+rVV10's structures, with a value for each temperature. The spread is the range of the methods' logarithms. rev-vdW-DF2 and optB88-vdW are close kin, so their agreement shows little. Gases are ideal, with their translation, rigid rotation, symmetry number and spin. Calculated vibrations are r²SCAN+rVV10's harmonic ones, of the whole molecule and of the surface's light atoms that it engages. A small imaginary one counts as real, and any under 50 cm⁻¹ is raised to that. Estimated vibrations come from a rule of ours, which turns a gas's rigid motions into soft vibrations and is fitted to calculated ones, so their prefactors are only typical ones. On 919 calculated states, most of them outside that fit, it misses the free energy's thermal part by 12% on average (about 13-fold in a rate at 280 °C), and by far more with bulky ligands, so it's shifted to match a like calculated state where there is one. Every site is taken to cover 0.2 nm², to match the calculated one, to ignore its neighbours and to trap each molecule that strikes it while it's empty. Desorption follows from that by detailed balance. “At once” marks a constant over kT/h, about 10¹³ s⁻¹, where this theory fails and no spread is given. A reaction's rate is how fast an unreacted site is converted for good, if that were its only reaction. A product can fall back until its by-product leaves, or until a further step uses it up, which is assumed to take a second. Only the time that a site spends unreacted is counted, so a rate can exceed that step's. The rate includes the wait for a molecule, so it can't exceed the collisions, and methods that all reach that limit may still differ on the barrier. Tunnelling, other conformers and a weakly bound molecule's free gliding are left out, so the spread isn't the whole error. These are single steps on an ideal face, and not rates of growth."}, "known_errors": ["This method's transition states missed our check against measurements: r²SCAN+rVV10 put 18 of 19, mostly of small molecules on silicon and metals, lower against the gas than experiments do, and was off by 0.38 eV on average (76% of their mean size, or 3.7 decades in a rate at 250 °C), and rev-vdW-DF2 by 0.30 eV (59%). A second check judged r²SCAN+rVV10's mean errors by pass marks that we fixed beforehand. Its measurements are mostly of small molecules, and its desorptions mostly of weakly bound ones, near 200 K. The 55 free-energy barriers to desorption from metals were 22% off, mostly too high, which passes, but is no better than guessing one value for all (rev-vdW-DF2 was 30% off, mostly too low, and misses). Without Au and Ag r²SCAN+rVV10's error is 32%, which would miss. The 31 on bare oxides and graphite were 18% off, which passes (rev-vdW-DF2 was 29% off, and misses). The 20 prefactors of desorption were 1.5 decades off, mostly too high, which only just passes, but is no better than guessing one value for all. The 16 free-energy barriers to a first reaction on metals were 26% off, mostly too low, which misses (rev-vdW-DF2 was 26% off, mostly too low, and misses). The 14 free-energy barriers to a layer's decomposition on metals were 51% off, mostly too high, which misses, and is no better than guessing one value for all (rev-vdW-DF2 was 50% off, and misses). The worst was four times too high, in a perfect layer that left its fragments no free site, and 3 more layers gave no value. The 10 chances that a precursor reacts at a collision were 4.2 decades off, too high in 8, which misses, and is no better than guessing one value for all (rev-vdW-DF2 was 4.0 decades off, too high in 8, and misses). About half of those references are our estimates from the dose that saturates a face, whereas the calculation is for its best site. The 12 chances that H₂ or CH₄ reacts at a collision with a metal were 1.6 decades off, too high in 12, which passes (rev-vdW-DF2 was 1.0 decades off, too high in 10, and passes). The 43 full layers' densities were 27% off, which misses. On metals the outcome was right for 42 of 43 molecules that react on heating, and 18 of 27 that leave whole, which misses. Another 5 of its slowest cases hadn't ended. No rate was checked for a precursor of Mo, Ru or Hf, on a native oxide, or for any precursor on a layer.", "The layer is one packing in a small periodic cell, on an ideal slab, and a missing molecule repeats in every cell. A real layer has a range of gaps, and boundaries and dirt, and can spread aside to make room. A co-reactant can also change it, as by hydrolysing a silane's remaining ligands. So these numbers don't say whether a real film grows. No barrier in a layer has been checked against a measurement.", "Forty cases on layers were searched again, from another seed and with twice the effort. In r²SCAN+rVV10, 76 bound states moved by 0.06 eV on average (5% of the binding), and three were lower by 0.2 to 0.9 eV. 126 reactions' tops moved by 0.15 eV (13% of their mean distance from the gas's level): 12 were lower by 0.2 to 1.3 eV, and 14 higher by 0.2 to 1.0. So the fastest rate at 250 °C moved over a hundredfold on 17 of 75 faces. Both searches share their potentials and their rules for sites, and can miss the same path.", "Outside the rates, energies are electronic ones, extrapolated to no smearing, with no zero-point, thermal or entropy terms and no spin–orbit coupling. They hold for this slab and coverage, and the slab's size wasn't varied for this case.", "These are calculated steps on ideal slabs, and no forecast of whether or where a film grows, even where the methods agree. A rule that we built on such steps called 22 of 50 published cases of selective deposition rightly (44%), where always saying “no selectivity” gets 25.", "The Ta₂O₅ slab isn't in its lowest form. The values here count from the slab as it was prepared, unless they say otherwise."], "doubts": ["This is one patch of 1.3 nm² of one glass, whose sites differ from each other and from other patches'."], "on_the_full_layer": {"the_layer_alone": {"room_above_the_roomiest_site_Å": 4.1, "gap_eV": {"r²SCAN+rVV10": 3.7, "HSE06-D3(BJ)": 4.77}, "band_edges_from_the_vacuum_eV": {"r²SCAN+rVV10": {"highest_filled": -6.67, "lowest_empty": -2.96}, "HSE06-D3(BJ)": {"highest_filled": -7.42, "lowest_empty": -2.64}}, "dipole_e_Å": 0.31}, "binding": {"value": {"quantity": "adsorption energy of the whole precursor, which is negative where it binds", "eV": {"r²SCAN+rVV10": -1.43, "HSE06-D3(BJ)": -1.64, "optB88-vdW": -1.49, "rev-vdW-DF2": -1.26, "ωB97M-V": -1.49}, "agreement": "The slab's 5 methods with dispersion agree on the sign, and span 0.38 eV, or 27% of r²SCAN+rVV10's value."}, "held_by": "bonding of its Hf to the face's O and hydrogen bonding of its Cl to the face's H", "shortest_distances_Å": {"its Cl to the face's H": 2.05, "its Hf to the face's O": 2.08}, "height_of_its_Hf_above_the_undisturbed_layer's_highest_heavy_atom_Å": -2.0, "bader_charge_of_the_bound_molecule_e": -0.09}, "reactions": [{"sort": "exchange of its Cl with the face's O–H", "equation": "O–H* + HfCl₄ → O–HfCl₃* + HCl", "outcome": "DFT converged a saddle, which in the learned potential leads from the whole precursor to the products. On the way in between the inhibitors, the potential found no hump that lay above both its own top of the reaction and a level 1.1 eV under the gas.", "values": [{"quantity": "energy of the saddle, from the layer and the gas apart", "eV": {"r²SCAN+rVV10": -0.77, "HSE06-D3(BJ)": -0.85, "optB88-vdW": -0.79, "rev-vdW-DF2": -0.57, "ωB97M-V": -0.77}, "agreement": "The slab's 5 methods with dispersion agree on the sign, and span 0.28 eV, or 36% of r²SCAN+rVV10's value."}, {"quantity": "barrier, from the bound precursor to the saddle", "eV": {"r²SCAN+rVV10": 0.66, "HSE06-D3(BJ)": 0.78, "optB88-vdW": 0.7, "rev-vdW-DF2": 0.69, "ωB97M-V": 0.72}, "agreement": "The slab's 5 methods with dispersion span 0.12 eV, or 18% of r²SCAN+rVV10's value."}, {"quantity": "that top less the same reaction's on the clean face, each from its own reactants apart, in its own cell and at its own best site, which needn't be the same one", "eV": {"r²SCAN+rVV10": 0.61, "HSE06-D3(BJ)": 0.71, "optB88-vdW": 0.54, "rev-vdW-DF2": 0.57, "ωB97M-V": 0.6}, "agreement": "The slab's 5 methods with dispersion agree on the sign, and span 0.17 eV, or 28% of r²SCAN+rVV10's value."}, {"quantity": "reaction energy with all the products on the surface, from the layer and the gas apart", "eV": {"r²SCAN+rVV10": -1.09, "HSE06-D3(BJ)": -1.24, "optB88-vdW": -1.2, "rev-vdW-DF2": -0.94, "ωB97M-V": -1.21}, "agreement": "The slab's 5 methods with dispersion agree on the sign, and span 0.30 eV, or 28% of r²SCAN+rVV10's value."}, {"quantity": "reaction energy with its last product in the gas, from the layer and the gas apart", "eV": {"r²SCAN+rVV10": -0.73, "HSE06-D3(BJ)": -0.85, "optB88-vdW": -0.82, "rev-vdW-DF2": -0.63, "ωB97M-V": -0.89}, "agreement": "The slab's 5 methods with dispersion agree on the sign, and span 0.26 eV, or 36% of r²SCAN+rVV10's value."}], "states": [{"state": "the reaction's top", "energy_eV": -0.77, "lengths_Å": {"H95–Cl144": 1.49, "Hf143–O94": 2.01, "O94–H95": 1.27, "Hf143–Cl144": 3.23}, "height_of_its_Hf_above_the_undisturbed_layer's_highest_heavy_atom_Å": -1.9, "bonded_neighbours_Å": {"O94": "Ta77 1.99, Hf143 2.01", "H95": "Cl144 1.49", "Hf143": "O94 2.01, O139 2.34, Cl145 2.32, Cl146 2.35, Cl147 2.35", "Cl144": "H95 1.49"}, "bader_charges_e": {"O94": -1.26, "H95": 0.5, "Hf143": 2.53, "Cl144": -0.6}, "gap_eV": {"r²SCAN+rVV10": 3.41, "HSE06-D3(BJ)": 4.49}, "dipole_e_Å": -0.33}, {"state": "the products on the surface", "energy_eV": -1.09, "lengths_Å": {"H95–Cl144": 1.31, "Hf143–O94": 1.9, "O94–H95": 3.77, "Hf143–Cl144": 4.15}, "height_of_its_Hf_above_the_undisturbed_layer's_highest_heavy_atom_Å": -1.9, "bonded_neighbours_Å": {"O94": "Hf143 1.90, Ta77 1.93", "H95": "Cl144 1.31", "Hf143": "O94 1.90, O139 2.31, Cl145 2.34, Cl146 2.35, Cl147 2.41", "Cl144": "H95 1.31"}, "bader_charges_e": {"O94": -1.23, "H95": 0.35, "Hf143": 2.53, "Cl144": -0.39}, "gap_eV": {"r²SCAN+rVV10": 3.52, "HSE06-D3(BJ)": 4.6}, "dipole_e_Å": -0.08}, {"state": "the surface without what leaves", "energy_eV": -0.73, "lengths_Å": {"Hf143–O94": 1.92}, "height_of_its_Hf_above_the_undisturbed_layer's_highest_heavy_atom_Å": -2.0, "bonded_neighbours_Å": {"O94": "Ta77 1.91, Hf143 1.92", "Hf143": "O94 1.92, O139 2.32, Cl145 2.35, Cl146 2.36, Cl147 2.37"}, "bader_charges_e": {"O94": -1.23, "Hf143": 2.53}, "gap_eV": {"r²SCAN+rVV10": 3.52, "HSE06-D3(BJ)": 4.61}, "dipole_e_Å": -0.16}], "positions_Å": {"the reaction's top": "Ta77 6.58 0.40 15.95; O94 6.46 -0.03 17.89; H95 7.56 -0.42 18.41; O139 4.54 -1.72 19.22; Hf143 5.66 0.28 19.70; Cl144 8.67 -0.82 19.32; Cl145 3.58 1.28 19.41; Cl146 6.80 2.29 20.07; Cl147 5.85 -0.67 21.84"}}, {"sort": "an attack across the Si–O bond that anchors the inhibitor", "equation": "O–[C₅H₁₃O₂Si]* + HfCl₄ → O–HfCl₃* + [C₅H₁₃O₂Si]Cl"}], "not_searched": ["The clean face's reaction HfCl₄ → HfCl₃* + Cl* wasn't searched here."], "rates": {"celsius": [150, 250, 350], "gas_pressure_Pa": 10, "log10_collisions_with_a_site_per_second": [4.2, 4.1, 4.1], "the_whole_molecule": {"vibrations": "estimated", "entropy_of_adsorption_J_per_mol_K_at_250_C_and_1_bar": -177, "desorption": {"log10_prefactor_per_second_at_250_C": 17.1, "arrhenius_activation_energy_eV_at_250_C": {"r²SCAN+rVV10": 1.44, "rev-vdW-DF2": 1.27, "optB88-vdW": 1.51, "HSE06-D3(BJ)": 1.65, "ωB97M-V": 1.5}, "log10_rate_constant_per_second": {"r²SCAN+rVV10": [-0.1, 3.2, 5.4], "rev-vdW-DF2": [1.9, 4.9, 6.8], "optB88-vdW": [-0.8, 2.6, 4.9], "HSE06-D3(BJ)": [-2.5, 1.2, 3.8], "ωB97M-V": [-0.8, 2.6, 5.0], "spread": [4.4, 3.7, 3.0]}}, "log10_share_of_sites_taken_if_it_did_not_react": {"r²SCAN+rVV10": [0.0, -0.1, -1.4], "rev-vdW-DF2": [0.0, -0.8, -2.7], "optB88-vdW": [0.0, 0.0, -0.9], "HSE06-D3(BJ)": [0.0, 0.0, -0.2], "ωB97M-V": [0.0, 0.0, -0.9], "spread": [0.0, 0.8, 2.5]}}, "reactions": [{"equation": "O–H* + HfCl₄ → O–HfCl₃* + HCl", "vibrations": "calculated and estimated", "over_its_transition_state_from_the_bound_molecule": {"log10_prefactor_per_second_at_250_C": 13.1, "arrhenius_activation_energy_eV_at_250_C": {"r²SCAN+rVV10": 0.65, "rev-vdW-DF2": 0.68, "optB88-vdW": 0.69, "HSE06-D3(BJ)": 0.77, "ωB97M-V": 0.71}, "log10_rate_constant_per_second": {"r²SCAN+rVV10": [5.4, 6.9, 7.9], "rev-vdW-DF2": [5.0, 6.5, 7.6], "optB88-vdW": [4.9, 6.5, 7.5], "HSE06-D3(BJ)": [3.9, 5.7, 6.9], "ωB97M-V": [4.6, 6.2, 7.4], "spread": [1.5, 1.2, 1.0]}}, "log10_reverse_rate_constant_per_second": {"r²SCAN+rVV10": [9.4, 10.2, 10.7], "rev-vdW-DF2": [8.8, 9.6, 10.3], "optB88-vdW": [8.3, 9.3, 10.0], "HSE06-D3(BJ)": [8.6, 9.5, 10.1], "ωB97M-V": [7.9, 8.9, 9.7], "spread": [1.5, 1.3, 1.0]}, "desorption_of_its_by_product": {"log10_prefactor_per_second_at_250_C": 15.5, "arrhenius_activation_energy_eV_at_250_C": {"r²SCAN+rVV10": 0.34, "rev-vdW-DF2": 0.29, "optB88-vdW": 0.36, "HSE06-D3(BJ)": 0.37, "ωB97M-V": 0.31}, "log10_rate_constant_per_second": {"r²SCAN+rVV10": [11.4, 12.2, 12.7], "rev-vdW-DF2": [12.0, 12.7, "at once"], "optB88-vdW": [11.2, 12.0, 12.5], "HSE06-D3(BJ)": [11.1, 11.9, 12.5], "ωB97M-V": [11.8, 12.5, 13.0], "spread": [0.9, 0.8, null]}}, "log10_chance_that_a_colliding_molecule_reacts_before_it_leaves": {"r²SCAN+rVV10": [0.0, 0.0, 0.0], "rev-vdW-DF2": [0.0, 0.0, -0.1], "optB88-vdW": [0.0, 0.0, 0.0], "HSE06-D3(BJ)": [0.0, 0.0, 0.0], "ωB97M-V": [0.0, 0.0, 0.0], "spread": [0.0, 0.0, 0.1]}, "log10_rate_per_site_per_second_if_it_were_the_only_reaction": {"r²SCAN+rVV10": [4.1, 4.1, 4.1], "rev-vdW-DF2": [4.1, 4.1, 4.0], "optB88-vdW": [4.1, 4.1, 4.1], "HSE06-D3(BJ)": [3.7, 4.1, 4.1], "ωB97M-V": [4.0, 4.1, 4.1], "spread": [0.4, 0.0, 0.1]}}, {"equation": "O–[C₅H₁₃O₂Si]* + HfCl₄ → O–HfCl₃* + [C₅H₁₃O₂Si]Cl, where the inhibitor's group is in square brackets", "vibrations": "estimated", "over_its_transition_state_from_the_bound_molecule": {"log10_prefactor_per_second_at_250_C": 13.1, "log10_rate_constant_per_second": {"r²SCAN+rVV10": [-9.1, -4.8, -2.0], "rev-vdW-DF2": [-10.4, -5.9, -2.9], "optB88-vdW": [-10.7, -6.2, -3.1], "HSE06-D3(BJ)": [-10.8, -6.2, -3.1], "ωB97M-V": [-8.1, -4.1, -1.3], "spread": [2.7, 2.1, 1.8]}}, "log10_rate_per_site_per_second_if_it_were_the_only_reaction": {"r²SCAN+rVV10": [-9.1, -4.9, -3.3], "rev-vdW-DF2": [-10.4, -6.8, -5.6], "optB88-vdW": [-10.7, -6.2, -4.0], "HSE06-D3(BJ)": [-10.8, -6.2, -3.3], "ωB97M-V": [-8.1, -4.1, -2.3], "spread": [2.7, 2.7, 3.3]}}]}}, "on_the_layer_with_one_molecule_missing": {"the_layer_alone": {"room_above_the_roomiest_site_Å": 5.6, "gap_eV": {"r²SCAN+rVV10": 3.76, "HSE06-D3(BJ)": 4.84}, "band_edges_from_the_vacuum_eV": {"r²SCAN+rVV10": {"highest_filled": -6.87, "lowest_empty": -3.11}, "HSE06-D3(BJ)": {"highest_filled": -7.62, "lowest_empty": -2.79}}, "dipole_e_Å": 0.2}, "binding": {"value": {"quantity": "adsorption energy of the whole precursor, which is negative where it binds", "eV": {"r²SCAN+rVV10": -1.85, "HSE06-D3(BJ)": -1.94, "optB88-vdW": -1.75, "rev-vdW-DF2": -1.53, "ωB97M-V": -1.94}, "agreement": "The slab's 5 methods with dispersion agree on the sign, and span 0.41 eV, or 22% of r²SCAN+rVV10's value."}, "held_by": "bonding of its Hf to the face's O and hydrogen bonding of its Cl to the face's H", "shortest_distances_Å": {"its Cl to the face's H": 2.05, "its Hf to the face's O": 2.28}, "height_of_its_Hf_above_the_undisturbed_layer's_highest_heavy_atom_Å": 0.3, "bader_charge_of_the_bound_molecule_e": -0.07}, "reactions": [{"sort": "exchange of its Cl with the face's O–H", "equation": "O–H* + HfCl₄ → O–HfCl₃* + HCl", "outcome": "DFT converged a saddle, which in the learned potential leads from the whole precursor to the products. On the way in between the inhibitors, the potential found no hump that lay above both its own top of the reaction and a level 1.1 eV under the gas.", "values": [{"quantity": "energy of the saddle, from the layer and the gas apart", "eV": {"r²SCAN+rVV10": -1.23, "HSE06-D3(BJ)": -1.26, "optB88-vdW": -1.19, "rev-vdW-DF2": -0.97, "ωB97M-V": -1.31}, "agreement": "The slab's 5 methods with dispersion agree on the sign, and span 0.34 eV, or 28% of r²SCAN+rVV10's value."}, {"quantity": "barrier, from the bound precursor to the saddle", "eV": {"r²SCAN+rVV10": 0.62, "HSE06-D3(BJ)": 0.68, "optB88-vdW": 0.55, "rev-vdW-DF2": 0.56, "ωB97M-V": 0.63}, "agreement": "The slab's 5 methods with dispersion span 0.13 eV, or 21% of r²SCAN+rVV10's value."}, {"quantity": "that top less the same reaction's on the clean face, each from its own reactants apart, in its own cell and at its own best site, which needn't be the same one", "eV": {"r²SCAN+rVV10": 0.15, "HSE06-D3(BJ)": 0.3, "optB88-vdW": 0.14, "rev-vdW-DF2": 0.16, "ωB97M-V": 0.06}, "agreement": "The slab's 5 methods with dispersion agree on the sign, and span 0.24 eV, or 160% of r²SCAN+rVV10's value."}, {"quantity": "reaction energy with its last product in the gas, from the layer and the gas apart", "eV": {"r²SCAN+rVV10": -1.57, "HSE06-D3(BJ)": -1.69, "optB88-vdW": -1.56, "rev-vdW-DF2": -1.39, "ωB97M-V": -1.74}, "agreement": "The slab's 5 methods with dispersion agree on the sign, and span 0.35 eV, or 22% of r²SCAN+rVV10's value."}], "states": [{"state": "the reaction's top", "energy_eV": -1.23, "lengths_Å": {"H101–Cl125": 1.35, "Hf123–O94": 2.23, "O84–H101": 1.65, "Hf123–Cl125": 2.79}, "height_of_its_Hf_above_the_undisturbed_layer's_highest_heavy_atom_Å": 0.1, "bonded_neighbours_Å": {"O84": "Ta83 2.04, Ta77 2.08, Hf123 2.38", "O94": "H95 0.97, Ta77 2.00, Hf123 2.23", "H101": "Cl125 1.35", "Hf123": "O99 2.20, O94 2.23, O84 2.38, Cl127 2.34, Cl126 2.39, Cl124 2.43, Cl125 2.79", "Cl125": "H101 1.35, Hf123 2.79"}, "bader_charges_e": {"O84": -1.3, "O94": -1.28, "H101": 0.42, "Hf123": 2.56, "Cl125": -0.44}, "gap_eV": {"r²SCAN+rVV10": 2.73, "HSE06-D3(BJ)": 3.67}, "dipole_e_Å": -0.81}, {"state": "the surface without what leaves", "energy_eV": -1.57, "lengths_Å": {"Hf123–O94": 2.17}, "height_of_its_Hf_above_the_undisturbed_layer's_highest_heavy_atom_Å": -0.1, "bonded_neighbours_Å": {"O84": "Ta83 2.01, Ta77 2.04, Hf123 2.15", "O94": "H95 0.96, Ta77 2.07, Hf123 2.17", "Hf123": "O99 2.08, O84 2.15, O94 2.17, Cl126 2.36, Cl127 2.40, Cl124 2.47"}, "bader_charges_e": {"O84": -1.29, "O94": -1.27, "Hf123": 2.61}, "gap_eV": {"r²SCAN+rVV10": 3.34, "HSE06-D3(BJ)": 4.26}, "dipole_e_Å": -0.5}], "positions_Å": {"the reaction's top": "Ta77 6.08 11.73 15.96; Ta83 4.11 8.61 15.14; O84 5.35 9.80 16.23; O94 5.92 11.41 17.94; H95 6.27 11.89 18.70; O99 3.76 8.20 17.13; H101 6.44 8.76 16.89; Hf123 4.62 9.69 18.49; Cl124 5.72 10.42 20.53; Cl125 6.93 8.20 18.03; Cl126 3.54 8.18 19.99; Cl127 2.82 11.17 18.24"}, "notes_on_the_results": {"doubts": ["In DFT its products didn't keep the equation's bonds while they lay together on the surface, so only their energy apart is given."]}}, {"sort": "an attack across the Si–O bond that anchors the inhibitor", "equation": "O–[C₅H₁₃O₂Si]* + HfCl₄ → O–HfCl₃* + [C₅H₁₃O₂Si]Cl", "outcome": "DFT converged a saddle, which in the learned potential leads from the whole precursor to the products. On the way in between the inhibitors, the potential found no hump that lay above both its own top of the reaction and a level 1.1 eV under the gas.", "values": [{"quantity": "energy of the saddle, from the layer and the gas apart", "eV": {"r²SCAN+rVV10": 0.56, "HSE06-D3(BJ)": 0.55, "optB88-vdW": 0.73, "rev-vdW-DF2": 0.93, "ωB97M-V": 0.38}, "agreement": "The slab's 5 methods with dispersion agree on the sign, and span 0.55 eV, or 98% of r²SCAN+rVV10's value."}, {"quantity": "barrier, from the bound precursor to the saddle", "eV": {"r²SCAN+rVV10": 2.41, "HSE06-D3(BJ)": 2.49, "optB88-vdW": 2.48, "rev-vdW-DF2": 2.46, "ωB97M-V": 2.32}, "agreement": "The slab's 5 methods with dispersion span 0.17 eV, or 7% of r²SCAN+rVV10's value."}, {"quantity": "reaction energy with all the products on the surface, from the layer and the gas apart", "eV": {"r²SCAN+rVV10": -1.0, "HSE06-D3(BJ)": -1.06, "optB88-vdW": -0.95, "rev-vdW-DF2": -0.74, "ωB97M-V": -1.16}, "agreement": "The slab's 5 methods with dispersion agree on the sign, and span 0.42 eV, or 42% of r²SCAN+rVV10's value."}, {"quantity": "reaction energy with its last product in the gas, from the layer and the gas apart", "eV": {"r²SCAN+rVV10": 0.05, "HSE06-D3(BJ)": 0.07, "optB88-vdW": 0.27, "rev-vdW-DF2": 0.12, "ωB97M-V": 0.05}, "agreement": "The slab's 5 methods with dispersion agree on the sign, and span 0.22 eV, about a value near zero."}], "states": [{"state": "the reaction's top", "energy_eV": 0.56, "lengths_Å": {"Si102–Cl124": 2.38, "Hf123–O97": 2.17, "Si102–O97": 1.82, "Hf123–Cl124": 3.03}, "height_of_its_Hf_above_the_undisturbed_layer's_highest_heavy_atom_Å": -0.8, "bonded_neighbours_Å": {"O97": "Si102 1.82, Ta76 2.10, Hf123 2.17", "Si102": "O119 1.66, O114 1.69, O97 1.82, C105 1.87, Cl124 2.38", "Hf123": "O97 2.17, O99 2.18, O114 2.21, Cl127 2.38, Cl125 2.42, Cl126 2.49, Cl124 3.03", "Cl124": "Si102 2.38, Hf123 3.03"}, "bader_charges_e": {"O97": -1.44, "Si102": 3.13, "Hf123": 2.59, "Cl124": -0.73}, "gap_eV": {"r²SCAN+rVV10": 2.64, "HSE06-D3(BJ)": 3.58}, "dipole_e_Å": -0.39}, {"state": "the products on the surface", "energy_eV": -1.0, "lengths_Å": {"Si102–Cl124": 2.04, "Hf123–O97": 1.95, "Si102–O97": 4.03, "Hf123–Cl124": 3.87}, "height_of_its_Hf_above_the_undisturbed_layer's_highest_heavy_atom_Å": -0.7, "bonded_neighbours_Å": {"O97": "Ta76 1.91, Hf123 1.95", "Si102": "O119 1.62, O114 1.69, C105 1.84, Cl124 2.04", "Hf123": "O97 1.95, O99 2.15, O114 2.31, Cl125 2.41, Cl126 2.48, Cl127 2.50", "Cl124": "Si102 2.04"}, "bader_charges_e": {"O97": -1.19, "Si102": 3.13, "Hf123": 2.62, "Cl124": -0.78}, "gap_eV": {"r²SCAN+rVV10": 3.36, "HSE06-D3(BJ)": 4.3}, "dipole_e_Å": -0.01}, {"state": "the surface without what leaves", "energy_eV": 0.05, "lengths_Å": {"Hf123–O97": 1.92}, "height_of_its_Hf_above_the_undisturbed_layer's_highest_heavy_atom_Å": -0.8, "bonded_neighbours_Å": {"O97": "Ta76 1.92, Hf123 1.92", "Hf123": "O97 1.92, O99 2.19, Cl125 2.33, Cl127 2.41, Cl126 2.42"}, "bader_charges_e": {"O97": -1.19, "Hf123": 2.55}, "gap_eV": {"r²SCAN+rVV10": 3.73, "HSE06-D3(BJ)": 4.7}, "dipole_e_Å": -0.47}]}], "not_searched": ["The clean face's reaction HfCl₄ → HfCl₃* + Cl* wasn't searched here."], "rates": {"celsius": [150, 250, 350], "gas_pressure_Pa": 10, "log10_collisions_with_a_site_per_second": [4.2, 4.1, 4.1], "the_whole_molecule": {"vibrations": "estimated", "entropy_of_adsorption_J_per_mol_K_at_250_C_and_1_bar": -206, "desorption": {"log10_prefactor_per_second_at_250_C": 18.7, "arrhenius_activation_energy_eV_at_250_C": {"r²SCAN+rVV10": 1.83, "rev-vdW-DF2": 1.51, "optB88-vdW": 1.73, "HSE06-D3(BJ)": 1.92, "ωB97M-V": 1.92}, "log10_rate_constant_per_second": {"r²SCAN+rVV10": [-3.1, 1.1, 3.9], "rev-vdW-DF2": [0.7, 4.1, 6.5], "optB88-vdW": [-1.9, 2.1, 4.7], "HSE06-D3(BJ)": [-4.1, 0.2, 3.2], "ωB97M-V": [-4.2, 0.2, 3.1], "spread": [4.9, 3.9, 3.4]}}, "log10_share_of_sites_taken_if_it_did_not_react": {"r²SCAN+rVV10": [0.0, 0.0, -0.2], "rev-vdW-DF2": [0.0, -0.3, -2.4], "optB88-vdW": [0.0, 0.0, -0.7], "HSE06-D3(BJ)": [0.0, 0.0, -0.1], "ωB97M-V": [0.0, 0.0, 0.0], "spread": [0.0, 0.3, 2.4]}}, "reactions": [{"equation": "O–H* + HfCl₄ → O–HfCl₃* + HCl", "vibrations": "calculated and estimated", "over_its_transition_state_from_the_bound_molecule": {"log10_prefactor_per_second_at_250_C": 13.1, "arrhenius_activation_energy_eV_at_250_C": {"r²SCAN+rVV10": 0.61, "rev-vdW-DF2": 0.55, "optB88-vdW": 0.55, "HSE06-D3(BJ)": 0.67, "ωB97M-V": 0.62}, "log10_rate_constant_per_second": {"r²SCAN+rVV10": [5.8, 7.2, 8.2], "rev-vdW-DF2": [6.6, 7.8, 8.7], "optB88-vdW": [6.6, 7.9, 8.7], "HSE06-D3(BJ)": [5.1, 6.6, 7.7], "ωB97M-V": [5.7, 7.1, 8.1], "spread": [1.5, 1.3, 1.0]}}, "log10_chance_that_a_colliding_molecule_reacts_before_it_leaves": {"r²SCAN+rVV10": [0.0, 0.0, 0.0], "rev-vdW-DF2": [0.0, 0.0, 0.0], "optB88-vdW": [0.0, 0.0, 0.0], "HSE06-D3(BJ)": [0.0, 0.0, 0.0], "ωB97M-V": [0.0, 0.0, 0.0], "spread": [0.0, 0.0, 0.0]}, "log10_rate_per_site_per_second_if_it_were_the_only_reaction": {"r²SCAN+rVV10": [4.1, 4.1, 4.1], "rev-vdW-DF2": [4.2, 4.1, 4.1], "optB88-vdW": [4.2, 4.1, 4.1], "HSE06-D3(BJ)": [4.1, 4.1, 4.1], "ωB97M-V": [4.1, 4.1, 4.1], "spread": [0.1, 0.0, 0.0]}}, {"equation": "O–[C₅H₁₃O₂Si]* + HfCl₄ → O–HfCl₃* + [C₅H₁₃O₂Si]Cl, where the inhibitor's group is in square brackets", "vibrations": "estimated", "over_its_transition_state_from_the_bound_molecule": {"log10_prefactor_per_second_at_250_C": 13.1, "log10_rate_constant_per_second": {"r²SCAN+rVV10": [-16.1, -10.5, -6.7], "rev-vdW-DF2": [-16.7, -11.0, -7.1], "optB88-vdW": [-17.0, -11.2, -7.3], "HSE06-D3(BJ)": [-17.1, -11.3, -7.4], "ωB97M-V": [-15.1, -9.7, -6.0], "spread": [2.0, 1.6, 1.4]}}, "log10_rate_per_site_per_second_if_it_were_the_only_reaction": {"r²SCAN+rVV10": [-16.1, -10.5, -6.9], "rev-vdW-DF2": [-16.7, -11.3, -9.5], "optB88-vdW": [-17.0, -11.2, -8.0], "HSE06-D3(BJ)": [-17.1, -11.3, -7.4], "ωB97M-V": [-15.1, -9.7, -6.1], "spread": [2.0, 1.6, 3.4]}}]}}, "run_times": ["annealing of the layer with the learned potential PET-MAD and D3(BJ), 2 runs (122 to 142 atoms): 281 to 443 s each on 16 vCPUs (AMD EPYC, Intel Xeon).", "search for the precursor's poses on the layer with the learned potential PET-MAD and D3(BJ), 2 runs (127 to 147 atoms): 699 to 718 s each on 16 vCPUs (Intel Xeon).", "search for the precursor's reaction in the layer with the learned potential PET-MAD and D3(BJ), 4 runs (127 to 147 atoms): 2,075 to 2,558 s each on 16 vCPUs (AMD EPYC, Intel Xeon).", "r²SCAN+rVV10 relaxation of a molecule in the DFT code, with the learned potential PET-MAD choosing the steps, 4 runs (2 to 22 atoms): 15 to 139 s each on 8 vCPUs (AMD EPYC, Intel Xeon).", "r²SCAN+rVV10 single point of a molecule in the DFT code, with a search for lower electronic states, 4 runs (2 to 22 atoms): 16 to 141 s each on 8 vCPUs (AMD EPYC, Intel Xeon).", "r²SCAN+rVV10 relaxation, with the learned potential PET-MAD choosing the steps, 20 runs (105 to 147 atoms): 25 to 436 s each on 16 vCPUs (AMD EPYC, Intel Xeon).", "anneals by molecular dynamics, and relaxations with a learned potential, and not DFT, 6 runs (127 to 147 atoms): 51 to 235 s each on one shared H100.", "r²SCAN+rVV10 single point, with a search for lower electronic states, 17 runs (105 to 147 atoms): 98 to 588 s each on 16 vCPUs (AMD EPYC, Intel Xeon).", "r²SCAN+rVV10 search for a saddle in the DFT code, with the learned potential PET-MAD choosing the steps, 6 runs (127 to 147 atoms): 141 to 566 s each on 16 vCPUs (AMD EPYC, Intel Xeon).", "rev-vdW-DF2 single point, with a search for lower electronic states, 3 runs (122 to 142 atoms): 59 to 78 s each on 16 vCPUs (AMD EPYC, Intel Xeon).", "optB88-vdW single point, with a search for lower electronic states, 3 runs (122 to 142 atoms): 55 to 113 s each on 16 vCPUs (AMD EPYC, Intel Xeon).", "HSE06-D3(BJ) single point, with a search for lower electronic states, 3 runs (122 to 142 atoms): 761 to 1,204 s each on 16 vCPUs (Intel Xeon).", "ωB97M-V single point, with a search for lower electronic states, 3 runs (122 to 142 atoms): 1,533 to 3,401 s each on 16 vCPUs (AMD EPYC, Intel Xeon).", "rev-vdW-DF2 single point of a molecule in the DFT code, with a search for lower electronic states, 4 runs (2 to 22 atoms): 15 to 51 s each on 8 vCPUs (AMD EPYC).", "optB88-vdW single point of a molecule in the DFT code, with a search for lower electronic states, 4 runs (2 to 22 atoms): 11 to 54 s each on 8 vCPUs (AMD EPYC).", "HSE06-D3(BJ) single point of a molecule in the DFT code, with a search for lower electronic states, 2 runs (2 to 5 atoms): 14 to 31 s each on 8 vCPUs (AMD EPYC).", "ωB97M-V single point of a molecule in the DFT code, with a search for lower electronic states, 2 runs (2 to 5 atoms): 35 to 54 s each on 8 vCPUs (AMD EPYC).", "HSE06-D3(BJ) single point of a molecule in the DFT code, with a search for lower electronic states, 2 runs (22 atoms): 29 to 84 s each on 16 vCPUs (AMD EPYC, Intel Xeon).", "ωB97M-V single point of a molecule in the DFT code, with a search for lower electronic states, 2 runs (22 atoms): 61 to 78 s each on 16 vCPUs (AMD EPYC).", "rev-vdW-DF2 single points on 7 structures in the DFT code, with a search for lower electronic states, 2 runs (127 to 147 atoms): 1,108 to 1,131 s each on 16 vCPUs (Intel Xeon).", "optB88-vdW single points on 7 structures in the DFT code, with a search for lower electronic states, 2 runs (127 to 147 atoms): 535 to 1,681 s each on 16 vCPUs (AMD EPYC, Intel Xeon).", "HSE06-D3(BJ) single points on 7 structures in the DFT code, with a search for lower electronic states, 2 runs (127 to 147 atoms): 8,997 to 9,231 s each on 16 vCPUs (Intel Xeon).", "ωB97M-V single points on 7 structures in the DFT code, with a search for lower electronic states, 2 runs (127 to 147 atoms): 35,949 to 43,179 s each on 16 vCPUs (Intel Xeon).", "r²SCAN+rVV10 force constants by finite differences in the DFT code, 4 runs (122 to 147 atoms): 296 to 2,198 s each on 16 vCPUs (AMD EPYC, Intel Xeon).", "r²SCAN+rVV10 force constants by finite differences in the DFT code (5 atoms): 127 s on 8 vCPUs (AMD EPYC)."]}